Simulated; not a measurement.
{"kind": "a ferroelectric domain wall's energy and its barrier to moving", "material": "ZnO", "phase": "wurtzite (P6₃mc), whose non-polar parent has flat hexagonal layers. That phase is assumed, and needn't be the stable one, nor switch in practice", "condition": "a bulk crystal strained across its polar axis, by −2% in both directions, with c relaxed, as in a film", "wall": "180° wall on (10-10), the zigzag inversion boundary IDB*", "method": "Plane-wave PAW DFT at 0 K, with no applied field and no zero-point energy, in our DFT code, whose builds are named with the runs below. The main method is r²SCAN+rVV10, on whose forces the structures were relaxed. The periodic cell has 36 sites and two walls, and is 25 Å long. Its first two vectors are the single domain's, and its third was free, under that domain's own stress, so that the energies are enthalpies. The two domains were joined at a plane and relaxed, from 3 starts. The learned potential PET-MAD then relaxed 15 shaken or shifted copies of one wall, and found no other low form that passed our tests. The step is a climbing elastic band of 7 images, on which one wall moves by 2.74 Å to its next like place, everywhere at once. PET-MAD relaxed 4 starting paths, and DFT 1 of them, with steps that the potential proposed. All that was done again in r²SCAN and PBEsol, each from its own relaxed crystal. The values in LDA and HSE06 are single points on the main method's structures, stretched to each one's own lattice, which tend to agree better than separate relaxations would. Our DFT code's energies are on a 4×6×1 k-mesh through Γ, where the relaxations had it shifted, at a cutoff of 540 eV (510 in HSE06). Its search for lower electronic states was on for each of those points, which were closed shells, without spin. A real wall moves far more easily, by small nuclei and with the help of heat.", "numerical_checks": "In a few early wurtzites and PbTiO₃, VASP's wall energies and barriers on the same structures lay within 3% of these. In 19 walls a search three times as wide changed no energy by over 0.1%, and lowered no barrier by over 3.4 mJ/m² (7%). In short cells of 17 wurtzites and PbTiO₃ the RPA's wall energies lay 3 to 14% over r²SCAN's, and its barriers within 9%. In AgI, CuI and CuBr its energies were 25 to 290% higher, and its barriers up to 41%. In nine fluorites its energies lay within 3%, but for the Pbca wall's, which were about 10 mJ/m² (35 to 71%) lower, and its barriers were up to 54% higher. In longer cells GaN's values moved by under 1%, and the energy and barrier of PbTiO₃'s 90° wall by 1.5 and 11%.", "series": ["The 180° wall on (10-10), the zigzag inversion boundary IDB*, in bulk ZnO that is strained across its polar axis, changing the biaxial strain"], "lab_check": "No measured barrier or binding energy was found, nor any directly measured wall energy, so those are unchecked. The main method met five of six marks on walls' structure and gap, which were set beforehand. At GaN's (10-10) wall one domain's Ga layers lie 7.5 pm along c from the other's N layers, against a measured 8 ± 1 (7% less), and the wall expands by 4.7 pm, against 0 ± 4, which is the miss (1.7% of the planes' spacing; Labat et al., doi:10.1021/acsnano.5b03857). That plane is lower than (11-20), as is seen. The gap there is unchanged within 0.4%, where luminescence suggests a fall of 0.55% (arXiv:1607.04036). That met its mark only barely, so small changes of a gap shouldn't be trusted. In GaN with 31% Sc, the steps between facing columns are 2% larger for the metals, and 15% smaller for N, than those imaged in a film that its authors modelled at that share (arXiv:2312.08645).", "wall_energy_mJ_per_m2": {"r²SCAN+rVV10": 211.5, "r²SCAN": 190.5, "PBEsol": 183.3, "LDA": 213.6, "HSE06": 163.6}, "barrier_to_one_step_mJ_per_m2": {"r²SCAN+rVV10": 315.5, "r²SCAN": 308.5, "PBEsol": 302.6, "LDA": 337.7, "HSE06": 301.3}, "agreement": "The methods agree on the sign of the wall's energy, and span 23% of the largest value. The methods agree on the sign of the barrier, and span 11% of the largest value.", "frame": "The wall lies in the xy plane, with the domain A above it and B below, and a step moves it upwards, so that B grows. From the non-polar parent, A's cations are shifted against its anions towards +x, and B's towards −x, and at a 90° wall both towards +z as well. A row is a line of atoms along x.", "in_r²SCAN+rVV10": {"single_domain": {"lattice_Å": {"a": 3.161, "c": 5.303}, "tensile_stress_GPa": {"a": -4.5, "c": 0.0}, "change_of_polarisation_as_the_wall_passes_by_Berry_phases_µC_per_cm2": 188.6}, "expansion_across_the_wall_pm": 7, "offset_of_A's_cation_lattice_from_B's_along_x_and_y_pm": [76, 0], "rows_across_the_wall": {"columns": "element, height above the wall (Å), shift along x (Å) from the middle of its three anions in the basal plane and the two along c", "rows": ["Zn -4.6 -0.695", "Zn -3.7 -0.702", "Zn -1.8 -0.684", "Zn -0.9 -0.529", "Zn 0.9 0.529", "Zn 1.8 0.684", "Zn 3.7 0.702", "Zn 4.6 0.694", "Zn 6.4 0.695"]}, "bonds_and_charges": {"about": "An ion's neighbours are the counter-ions within 1.27 times the mean of its three shortest bonds.", "in_a_domain": {"Zn": {"ions_by_number_of_neighbours": {"4": 2}, "shortest_mean_longest_bond_Å": [1.953, 1.954, 1.957], "least_and_most_Bader_charge": [1.29, 1.29]}, "O": {"least_and_most_Bader_charge": [-1.29, -1.29]}}, "within_2.9_Å_of_the_wall": {"Zn": {"ions_by_number_of_neighbours": {"4": 4}, "shortest_mean_longest_bond_Å": [1.931, 1.95, 2.01], "least_and_most_Bader_charge": [1.29, 1.29]}, "O": {"least_and_most_Bader_charge": [-1.3, -1.29]}}, "the_same_at_the_top_of_the_step": {"Zn": {"ions_by_number_of_neighbours": {"3": 1, "4": 4}, "shortest_mean_longest_bond_Å": [1.898, 1.944, 2.09], "least_and_most_Bader_charge": [1.28, 1.3]}, "O": {"least_and_most_Bader_charge": [-1.3, -1.28]}}}, "step": {"wall's_area_in_the_cell_Å2": 16.8, "images'_energies_meV": [0, 127, 286, 330, 296, 330, 284, 125, 0], "share_of_the_step's_dipole_by_formal_charges": [0.0, 0.12, 0.24, 0.34, 0.5, 0.66, 0.76, 0.88, 1.0], "furthest_move": "Zn, by 0.70 Å", "order": "The cell's 2 moving rows go one after another.", "field_that_would_tilt_every_image_below_the_start_to_first_order_MV_per_cm": 22.0}}, "in_r²SCAN": {"lattice_Å": {"a": 3.171, "c": 5.315}, "tensile_stress_GPa": {"a": -4.6, "c": 0.0}, "change_of_polarisation_as_the_wall_passes_by_Berry_phases_µC_per_cm2": 186.8}, "in_PBEsol": {"lattice_Å": {"a": 3.165, "c": 5.317}, "tensile_stress_GPa": {"a": -4.4, "c": 0.0}, "change_of_polarisation_as_the_wall_passes_by_Berry_phases_µC_per_cm2": 188.1}, "band_edges": {"about": "On the k-mesh, with the potentials lined up in the middles of the domains.", "r²SCAN+rVV10": {"gap_of_a_single_domain_eV": 1.186, "gap_of_the_cell_with_walls_eV": 1.169, "shifts_of_its_valence_and_conduction_edges_eV": [0.06, 0.04]}, "HSE06": {"gap_of_a_single_domain_eV": 2.512, "gap_of_the_cell_with_walls_eV": 2.511, "shifts_of_its_valence_and_conduction_edges_eV": [0.04, 0.04]}}, "structure_in_r²SCAN+rVV10": {"about": "The atoms within 5.5 Å of the plane where the domains were joined, in Å.", "cell": [[5.303, 0.0, 0.0], [0.0, 3.161, 0.0], [0.001, 1.581, 24.786]], "atoms": ["Zn -0.467 1.581 -4.587", "O 2.879 1.581 -4.593", "Zn 2.180 0.000 -3.689", "O 0.227 0.000 -3.680", "Zn -0.457 0.000 -1.842", "O 2.889 0.000 -1.862", "Zn 2.225 1.581 -0.973", "O 0.216 1.581 -0.958", "Zn 0.249 1.581 0.988", "O 2.259 1.581 0.973", "Zn 2.932 3.162 1.857", "O -0.415 3.162 1.877", "Zn 0.295 3.162 3.704", "O 2.248 3.162 3.695", "Zn 2.942 1.581 4.604", "O -0.405 1.581 4.608"]}, "run_times": ["r²SCAN+rVV10 relaxation of the unit cell in our DFT code, with starts or steps proposed by the learned potential PET-MAD, and its Berry phases, 2 runs (4 atoms): 22 to 23 s each on 8 vCPUs (AMD EPYC).", "r²SCAN+rVV10 relaxations and elastic bands of a clean wall in our DFT code, with starts or steps proposed by the learned potential PET-MAD (36 atoms): 273 s on 8 vCPUs (AMD EPYC).", "r²SCAN+rVV10 single points in our DFT code, with a search for lower electronic states (36 atoms): 41 s on 8 vCPUs (AMD EPYC).", "LDA relaxation of the unit cell in our DFT code, with starts or steps proposed by the learned potential PET-MAD, and its Berry phases, 2 runs (4 atoms): 22 to 37 s each on 8 vCPUs (AMD EPYC).", "LDA single points in our DFT code, with a search for lower electronic states (36 atoms): 25 s on 8 vCPUs (AMD EPYC).", "HSE06 relaxation of the unit cell in our DFT code, with starts or steps proposed by the learned potential PET-MAD, 2 runs (4 atoms): 25 to 33 s each on 8 vCPUs (AMD EPYC).", "HSE06 single points in our DFT code, with a search for lower electronic states (36 atoms): 29 s on one H200.", "r²SCAN relaxation of the unit cell in our DFT code, with starts or steps proposed by the learned potential PET-MAD, and its Berry phases, 2 runs (4 atoms): 21 to 23 s each on 8 vCPUs (AMD EPYC).", "r²SCAN relaxations and elastic bands of a clean wall in our DFT code, with starts or steps proposed by the learned potential PET-MAD (36 atoms): 292 s on 8 vCPUs (AMD EPYC).", "r²SCAN elastic band in our DFT code, repeated with more images, with starts or steps proposed by the learned potential PET-MAD (36 atoms): 249 s on 8 vCPUs (AMD EPYC).", "r²SCAN single points in our DFT code, with a search for lower electronic states (36 atoms): 32 s on 8 vCPUs (AMD EPYC).", "PBEsol relaxation of the unit cell in our DFT code, with starts or steps proposed by the learned potential PET-MAD, and its Berry phases, 2 runs (4 atoms): 19 to 34 s each on 8 vCPUs (AMD EPYC).", "PBEsol relaxations and elastic bands of a clean wall in our DFT code, with starts or steps proposed by the learned potential PET-MAD (36 atoms): 248 s on 8 vCPUs (AMD EPYC).", "PBEsol single points in our DFT code, with a search for lower electronic states (36 atoms): 28 s on 8 vCPUs (AMD EPYC)."]}